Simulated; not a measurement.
{"formula": "Zr3CoAl3Si2", "space_group": "P-62m", "property": "electric field gradients and quadrupole couplings", "method": {"name": "r²SCAN", "program": "dft", "known_error": "In our tests on 74 crystals, none a known magnet or with a U, 83 quadrupole couplings lay typically 10% from the measured ones, but small ones can be far off, and in four salts with nearly degenerate d orbitals Fe's Mössbauer splittings were mostly 1.6 to 3 times too large."}, "notes": ["The gradients are for atoms at rest. Vzz is the tensor's principal value of largest size. A coupling is the size of eQVzz/h, for the isotope's tabulated quadrupole moment Q (Stone, IAEA, INDC(NDS)-0833, 2021).", "The gradients are those of the magnetic state, whose order, uneven filling of the orbitals or slight distortion can give a site a gradient or an asymmetry that the structure's symmetry forbids. Where it makes a site's atoms differ, the largest is given. An NQR line leaves out the hyperfine field of that order, which would split it.", "The remaining notes are on the crystal's structure and ground state.", "r²SCAN puts the magnetic metals Cr, Fe and Co too low in energy beside many of their compounds, so one that has been made can seem unstable, most of all where that element is among its competing phases.", "r²SCAN can give a metal moments that are too large, or that the real one lacks, and can choose the wrong order."], "caution": "Some of these results are doubtful; see the notes after them.", "values": {"sites": {"Zr": {"Vzz_1e21_V_per_m2": -2.04, "asymmetry": 0.52, "isotope": "91Zr", "quadrupole_coupling_size_MHz": 8.7, "highest_NQR_line_MHz": 2.49}, "Co": {"Vzz_1e21_V_per_m2": 0.02}, "Al": {"Vzz_1e21_V_per_m2": -1.94, "asymmetry": 0.19, "Vzz_axis": "along c", "isotope": "27Al", "quadrupole_coupling_size_MHz": 6.86, "highest_NQR_line_MHz": 2.05}, "Si": {"Vzz_1e21_V_per_m2": -1.95, "asymmetry": 0.0}}}, "structure": {"cell": {"a": 6.643, "c": 3.872}, "sites": [["Zr", "3f", 0.3953, 0, 0], ["Co", "1a", 0, 0, 0], ["Al", "3g", 0.7618, 0, 0.5], ["Si", "2d", "1/3", "2/3", 0.5]], "relaxed_in": "r²SCAN", "starting_structure": "a calculated one from the Alexandria database"}, "ground_state": {"method": "r²SCAN", "program": "dft", "energy_above_hull_meV_per_atom": 47, "magnetic_order": "ferromagnetic"}, "notes_on_the_results": {"notes": ["By Löwdin's projections, Al's p orbital along the axis of Vzz holds 0.92 electrons, and the two across it 0.73 each on average. These counts move charge from anions to cations, so they compare only between sites with like neighbours, and to about 0.03 electron. In our tests an imbalance of under 0.2 electron followed the gradient poorly.", "At Zr, Co and Si, a coarser mesh of k-points may change the gradient by up to a quarter, or by 0.04 × 10²¹ V/m² where it is small.", "At Co the asymmetry comes out as 0.00, and 59Co's coupling and highest NQR line as 0.243 and 0.052 MHz. Only Vzz is given as a value, and it shows only that the gradient is near zero, since in a metal so small a one may be mostly the k-mesh's noise."]}, "run_times": {"this_property": ["r²SCAN single point with electric field gradients, 2 runs (9 atoms, spin-polarised): 46 s (1,700 k-points) and 57 s (3,087 k-points) on 16 vCPUs (AMD EPYC).", "r²SCAN single point (9 atoms, 832 k-points, spin-polarised): 93 s on 4 vCPUs (AMD EPYC).", "Together these used 34 vCPU-minutes."]}}